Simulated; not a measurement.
{"formula": "La4Ir2Ge", "space_group": "I-42d", "property": "electric field gradients and quadrupole couplings", "method": {"name": "r²SCAN", "program": "dft", "known_error": "These runs use's own PAW data, which differ from the ground state's."}, "notes": ["The gradients are for atoms at rest. Vzz is the tensor's principal value of largest size. A coupling is the size of eQVzz/h, for the isotope's tabulated quadrupole moment Q (Stone, IAEA, INDC(NDS)-0833, 2021).", "Spin–orbit coupling is left out, which can move the gradients at and beside Ir. In our tests it moved some heavy elements' by next to nothing, and Bi's in Bi₂Se₃ by over half."], "caution": "Some of these results are doubtful; see the notes after them.", "structure": {"cell": {"a": 9.262, "c": 8.891}, "sites": [["La", "16e", 0.0566, 0.1854, 0.323], ["Ir", "8d", 0.3836, 0.25, 0.125], ["Ge", "4a", 0, 0, 0]], "relaxed_in": "r²SCAN", "starting_structure": "a calculated one from the Alexandria database"}, "values": {"sites": {"La": {"Vzz_1e21_V_per_m2": -6.78, "asymmetry": 0.39, "isotope": "139La", "quadrupole_coupling_size_MHz": 33.8, "highest_NQR_line_MHz": 7.12}, "Ir": {"Vzz_1e21_V_per_m2": -31.2, "asymmetry": 0.23, "Vzz_axis": "at right angles to c", "isotope": "191Ir", "quadrupole_coupling_size_MHz": 615, "highest_NQR_line_MHz": 310}, "Ge": {"Vzz_1e21_V_per_m2": 4.1, "asymmetry": 0.0, "isotope": "73Ge", "quadrupole_coupling_size_MHz": 19.4, "highest_NQR_line_MHz": 3.24}}}, "ground_state": {"method": "r²SCAN", "program": "dft", "energy_above_hull_meV_per_atom": 66, "magnetic_order": "none"}, "notes_on_the_results": {"notes": ["By Löwdin's projections in the DFT code, Ir's d orbitals hold 8.17 electrons, and dxy + dx²−y² − (dxz + dyz)/2 − dz² is −0.06, with z along the axis of Vzz. These counts move charge from anions to cations, so they compare only between sites with like neighbours, and to about 0.03 electron. A positive imbalance makes Vzz more positive, but uneven p orbitals, which aren't counted, often outweigh it.", "The gradient at Ir is less sure than the known error says.", "At La and Ge, a coarser mesh of k-points may change the gradient by up to a quarter, or by 0.04 × 10²¹ V/m² where it is small."]}, "run_times": {"this_property": ["r²SCAN single point with electric field gradients (14 atoms, 8×8×8 k-mesh): 86 s on 4 vCPUs (Intel Xeon).", "r²SCAN single point with electric field gradients on a coarser k-mesh as a check (14 atoms, 256 k-points): 2.2 min on 4 vCPUs (Intel Xeon).", "r²SCAN single point (14 atoms, 256 k-points): 86 s on 4 vCPUs (Intel Xeon).", "Together these used 20 vCPU-minutes."]}}